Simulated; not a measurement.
{"formula": "PtZn", "space_group": "P4/mmm", "property": "plasma frequency and Fermi velocity", "method": {"name": "r²SCAN", "program": "The DFT code and BoltzTraP2 26.3.1", "known_error": "In our tests on 28 metals, its plasma frequencies missed the measured ones by 13% in the median and were mostly too high, most of all in the magnets Fe and FeSn, at 1.7 and 2.6 times the measured."}, "notes": ["BoltzTraP2 interpolated the bands from 612 irreducible k-points. The sums over the Fermi surface are at 300 K, without spin–orbit coupling. The plasma frequency is Drude's, unscreened. All electrons are taken to have one mean free path λ, which isn't calculated. Correlations that make electrons heavier are left out.", "The remaining notes are on the crystal's structure and ground state.", "A real form can lie above another if it is made at high pressure or temperature. DFT can also misrank two forms, as r²SCAN puts rutile above anatase, and hcp Co above bcc."], "values": {"plasma_frequency_eV": 7.5, "rms_fermi_velocity_1e5_m_per_s": 10.3, "resistivity_times_mean_free_path_1e-16_ohm_m2": 9.32, "lowest_plasma_frequency_eV": 6.13, "highest_plasma_frequency_eV": 8.1, "resistivity_times_mean_free_path_along_best_axis_1e-16_ohm_m2": 7.7, "resistivity_times_mean_free_path_along_worst_axis_1e-16_ohm_m2": 16.1}, "structure": {"cell": {"a": 3.128, "c": 2.893}, "sites": [["Pt", "1a", 0, 0, 0], ["Zn", "1d", 0.5, 0.5, 0.5]], "relaxed_in": "r²SCAN", "starting_structure": "a calculated one from the Open Quantum Materials Database"}, "ground_state": {"method": "r²SCAN", "program": "dft", "energy_above_hull_meV_per_atom": 40, "magnetic_order": "none"}, "notes_on_the_results": {"notes": ["The plasma frequency is 8.10 eV in the ab plane and 6.13 along c, with a root mean square of 7.50. On their own k-mesh, these sums have 0.29 states per eV and atom at the Fermi level.", "The resistivity times λ is 7.70 × 10⁻¹⁶ Ω m² in the ab plane and 16.1 along c, with a harmonic mean of 9.32.", "The remaining notes are on the crystal's structure and ground state.", "The crystal's relaxation began in space group Pmma with 4 atoms in the primitive cell, and ended within 0.03 Å of the higher symmetry of space group P4/mmm.", "The crystal lies 40 meV per atom above another structure of this formula, one from the Materials Project in space group P4/mmm too, with much the same sites."]}, "run_times": {"this_property": ["r²SCAN single point with band energies, 3 runs (2 atoms, 1,458 k-points): from 8 s (bands at 320 k-points) to 9 s (bands at 612 k-points) on 4 vCPUs (Intel Xeon), summing to 26 s.", "BoltzTraP2, band interpolation and Boltzmann transport, 2 runs (2 atoms): 6 s (2 bands, 245 irreducible k-points) and 8 s (3 bands, 612 irreducible k-points) on 4 vCPUs (AMD EPYC).", "Together these used 2.7 vCPU-minutes."]}}